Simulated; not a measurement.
{"formula": "C12H12Br2MnN4O2", "space_group": "C2/c", "property": "effective masses", "method": {"name": "r²SCAN+rVV10 without spin–orbit coupling or phonons, as the bare bands' conductivity masses, averaged over each edge's carriers at 300 K", "program": "The DFT code and BoltzTraP2 26.3.1"}, "notes": ["A carrier's mass is the harmonic mean over directions.", "The distance to the next band is the least at one k-point, among the states within 0.1 eV of the edge.", "The moments are held in their order, which a real crystal may have lost at 300 K. Another order, even of nearly the same energy, can halve or double a heavy mass.", "Values are capped at 50 mₑ. A heavier mass is only rough, and the interpolation's noise can make it far too light.", "The remaining notes are on the crystal's structure and ground state.", "Without a U, the gap in r²SCAN+rVV10 of a compound with moments on an open d shell can be several times too narrow.", "r²SCAN+rVV10 can choose the wrong magnetic order, or give one to a crystal that really has none."], "caution": "Some of these results are doubtful; see the notes after them.", "structure": {"cell": {"a": 7.674, "b": 12.717, "c": 15.042, "beta": 100.27}, "sites": [["Mn", "4e", 0, 0.1342, 0.25], ["C", "8f", 0.0594, 0.3001, 0.4041], ["C", "8f", 0.1062, 0.1315, 0.6001], ["C", "8f", 0.1158, 0.2583, 0.0942], ["C", "8f", 0.1339, 0.3748, 0.4669], ["C", "8f", 0.191, 0.2061, 0.6603], ["C", "8f", 0.1954, 0.0908, 0.5354], ["O", "8f", 0.1676, 0.3576, 0.8622], ["N", "8f", 0.1458, 0.2599, 0.3413], ["N", "8f", 0.1664, 0.1782, 0.1438], ["H", "8f", 0.0252, 0.1053, 0.8933], ["H", "8f", 0.0612, 0.4034, 0.5175], ["H", "8f", 0.1249, 0.2402, 0.7114], ["H", "8f", 0.1344, 0.0338, 0.4859], ["H", "8f", 0.1498, 0.4158, 0.8182], ["H", "8f", 0.198, 0.2942, 0.0508], ["Br", "8f", 0.2392, 0.4955, 0.693]], "relaxed_in": "r²SCAN+rVV10", "starting_structure": "a measured one from the Crystallography Open Database"}, "values": {"electron_mass_mₑ": 15, "electron_masses_by_direction_mₑ": {"at 2° from [101]": 12, "along b": 14, "at 20° from a": 19}, "electron_density_of_states_mass_mₑ": 7.4, "effective_density_of_conduction_states_at_300_K_per_cm3": 5.1e+20, "distance_to_the_next_conduction_band_of_its_spin_eV": 0.02, "hole_mass_mₑ": 13, "hole_masses_by_direction_mₑ": {"along a": 4.3, "normal to the ab plane": "over 50", "along b": "over 50"}, "hole_density_of_states_mass_mₑ": 9.1, "effective_density_of_valence_states_at_300_K_per_cm3": 6.8e+20, "distance_to_the_next_valence_band_of_its_spin_eV": 0.0}, "ground_state": {"method": "r²SCAN+rVV10", "program": "dft", "energy_above_hull_meV_per_atom": 320, "magnetic_order": "antiferromagnetic"}, "notes_on_the_results": {"notes": ["Holes: 4.26 mₑ along a, 350 normal to the ab plane and 1100 along b, with a harmonic mean of 12.6. Their density-of-states mass, with all bands and valleys, is 9.06 mₑ. At the edge's own wavevector, the next band of its spin lies 0.02 eV lower. Among the states within 0.1 eV of the edge, that vertical distance falls to zero.", "The gap of these bands, 1.42 eV, is well under HSE06's, 2.71, so their edges may be other states than the real ones, or have other shapes.", "The magnetic cell is twice as large as the crystal's primitive cell. That folds the bands, so the next band can be the same one, brought from another wavevector.", "The remaining notes are on the crystal's structure and ground state.", "Its volume ends 5% smaller than in the measured structure from which it began. The calculation leaves out thermal and zero-point expansion.", "The spins lie 7.4 Å or more apart and hardly couple, so they would be paramagnetic at all but the lowest temperatures."], "on_the_method": {"known_error": "We have no test on magnets or on crystals of molecules or on bands as narrow as its electrons' and holes', whose masses depend strongly on the functional, and whose real carriers often hop as small polarons."}}, "run_times": {"this_property": ["r²SCAN+rVV10 single point with band energies, 7 runs (132 atoms, 36 k-points, spin-polarised): from 2.0 min (bands at 21 k-points) to 13 min (bands at 160 k-points) on 16 vCPUs, summing to 48 min.", "BoltzTraP2, band interpolation and Boltzmann transport (132 atoms, 24 bands, 228 irreducible k-points): 4 s on 4 vCPUs (AMD EPYC).", "Together these used 13 vCPU-hours."]}}